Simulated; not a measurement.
{"formula": "C26H34O8", "space_group": "P1", "property": "Bader charges", "method": {"name": "r²SCAN+rVV10, with Bader's analysis of the density", "program": "our DFT code", "known_error": "In our tests on over 100 crystals, our DFT code's and VASP's mean charges of an element differed by 0.01 e in the median, and by about 0.3 e at most, in perchlorates, where our DFT code's match a calculation with all the electrons."}, "notes": ["Sites are numbered by element in the order of the structure's list, and are given only where an element's atoms differ by 0.05 e or more.", "A Bader charge is not an oxidation state: in a salt it's usually smaller, and in an alloy it also counts how the atoms share the space.", "Our own script averages the atoms' charges, and gives any maximum of the density on a bond between two like atoms of a non-metal or metalloid to those atoms.", "The remaining notes are on the crystal's structure and ground state.", "In a crystal of molecules, the gap in r²SCAN+rVV10 was typically 35 to 45% narrower than by G₀W₀ in our tests."], "caution": "The crystal's structure or ground state is in some doubt; see the notes after the results.", "values": {"mean_charges_e": {"C": 0.29, "H": 0.06, "O": -1.18}, "charges_of_unlike_sites_e": {"C1": 0.05, "C2": 0.49, "C3": 0.99, "C4": -0.03, "C5": -0.03, "C6": -0.04, "C7": 0.38, "C8": -0.04, "C9": 1.02, "C10": -0.04, "C11": 0.01, "C12": 1.72, "C13": -0.02, "C14": -0.08, "C15": 0.04, "C16": 1.62, "C17": 0.01, "C18": 0.06, "C19": -0.01, "C20": 0.02, "C21": 0.46, "C22": 1.05, "C23": -0.03, "C24": 0.02, "C25": -0.01, "C26": -0.03, "H1": 0.02, "H2": 0.07, "H3": 0.06, "H4": 0.06, "H5": 0.08, "H6": 0.02, "H7": 0.05, "H8": 0.02, "H9": 0.03, "H10": 0.01, "H11": 0.08, "H12": 0.59, "H13": 0.04, "H14": 0.0, "H15": 0.07, "H16": 0.09, "H17": 0.06, "H18": 0.07, "H19": 0.0, "H20": 0.06, "H21": 0.06, "H22": -0.01, "H23": 0.0, "H24": 0.08, "H25": 0.03, "H26": 0.02, "H27": 0.01, "H28": 0.05, "H29": 0.01, "H30": 0.09, "H31": 0.02, "H32": 0.03, "H33": 0.01, "H34": 0.03, "O1": -1.2, "O2": -1.16, "O3": -1.2, "O4": -1.14, "O5": -1.23, "O6": -1.14, "O7": -1.22, "O8": -1.18}, "mean_basin_volumes_Å3": {"C": 7.6, "H": 6.1, "O": 16.7}}, "structure": {"cell": {"a": 6.318, "b": 6.881, "c": 13.759, "alpha": 104.61, "beta": 93.5, "gamma": 102.08}, "sites": [["C", "1a", 0, 0, 0], ["C", "1a", 0.0011, 0.2263, 0.0578], ["C", "1a", 0.0102, 0.241, 0.1695], ["C", "1a", 0.0346, 0.0626, 0.6624], ["C", "1a", 0.1606, 0.6722, 0.8225], ["C", "1a", 0.2295, 0.9723, 0.028], ["C", "1a", 0.3229, 0.6679, 0.5003], ["C", "1a", 0.562, 0.7881, 0.2757], ["C", "1a", 0.5842, 0.0128, 0.3272], ["C", "1a", 0.5957, 0.473, 0.7942], ["C", "1a", 0.6074, 0.7398, 0.1655], ["C", "1a", 0.6775, 0.8287, 0.5777], ["C", "1a", 0.7479, 0.3815, 0.3404], ["C", "1a", 0.7661, 0.6053, 0.8543], ["C", "1a", 0.7862, 0.1636, 0.312], ["C", "1a", 0.7583, 0.0373, 0.8508], ["C", "1a", 0.7948, 0.6273, 0.9665], ["C", "1a", 0.8215, 0.8726, 0.1471], ["C", "1a", 0.82, 0.1037, 0.1986], ["C", "1a", 0.8147, 0.8499, 0.0309], ["C", "1a", 0.8314, 0.9137, 0.6773], ["C", "1a", 0.8915, 0.7294, 0.7058], ["C", "1a", 0.9733, 0.1541, 0.387], ["C", "1a", 0.9464, 0.7461, 0.818], ["C", "1a", 0.9613, 0.9721, 0.8838], ["C", "1a", 1.0134, 0.8049, 0.1921], ["H", "1a", 0.0508, 0.6746, 0.1379], ["H", "1a", -0.0118, 0.2009, 0.6519], ["H", "1a", 0.1279, 0.2416, 0.3739], ["H", "1a", 0.1007, 0.0753, 0.8653], ["H", "1a", 0.0995, 0.9899, 0.5947], ["H", "1a", 0.1611, 0.9276, 0.2158], ["H", "1a", 0.1447, 0.5372, 0.7586], ["H", "1a", 0.161, 0.1059, 0.7265], ["H", "1a", 0.1928, 0.6274, 0.8911], ["H", "1a", 0.2296, 0.8126, 0.0237], ["H", "1a", 0.1667, 0.6134, 0.525], ["H", "1a", 0.2728, 0.4232, 0.1026], ["H", "1a", 0.2998, 0.7907, 0.8161], ["H", "1a", 0.2934, 0.0626, 0.1053], ["H", "1a", 0.3432, 0.0257, 0.979], ["H", "1a", 0.3161, 0.7854, 0.4606], ["H", "1a", 0.4003, 0.7026, 0.2826], ["H", "1a", 0.3776, 0.5405, 0.4523], ["H", "1a", 0.4722, 0.7597, 0.1182], ["H", "1a", 0.4771, 0.3772, 0.8264], ["H", "1a", 0.5709, 0.451, 0.7132], ["H", "1a", 0.6132, 0.5767, 0.1405], ["H", "1a", 0.6091, 0.3924, 0.2922], ["H", "1a", 0.6768, 0.7385, 0.3213], ["H", "1a", 0.6545, 0.5238, 0.9833], ["H", "1a", 0.6635, 0.8921, 0.0103], ["H", "1a", 0.6761, 0.1273, 0.1577], ["H", "1a", 0.7124, 0.4229, 0.4184], ["H", "1a", 0.893, 0.4931, 0.3338], ["H", "1a", 0.8489, 0.2626, 0.0345], ["H", "1a", 0.9397, 0.2216, 0.4635], ["H", "1a", 0.939, 0.573, 0.9854], ["H", "1a", 0.9735, 0.7541, 0.2589], ["H", "1a", 0.9895, -0.0018, 0.3828], ["O", "1a", 0.1679, 0.3549, 0.2264], ["O", "1a", 0.1786, 0.3682, 0.0385], ["O", "1a", 0.4544, 0.0704, 0.383], ["O", "1a", 0.4735, 0.7582, 0.5925], ["O", "1a", 0.6343, 0.1084, 0.9052], ["O", "1a", 0.7106, 1.0138, 0.7514], ["O", "1a", 0.7419, 0.8211, 0.4966], ["O", "1a", 0.9011, 0.5791, 0.6395]], "relaxed_in": "r²SCAN+rVV10", "starting_structure": "a measured one from the Crystallography Open Database"}, "ground_state": {"method": "r²SCAN+rVV10", "program": "our DFT code", "energy_above_hull_meV_per_atom": 182, "magnetic_order": "none"}, "notes_on_the_results": {"notes": ["The basins leave out 4% of the cell, where the density is under 0.001 electrons per bohr³.", "The remaining notes are on the crystal's structure and ground state.", "The crystal's relaxation moved far from the starting structure.", "Its volume ends 7% smaller than in the measured structure from which it began. The calculation leaves out thermal and zero-point expansion."]}, "run_times": {"this_property": ["Our DFT code, r²SCAN+rVV10 single point with Bader charges (68 atoms, 80 k-points): 79 s on 16 vCPUs (Intel Xeon)."]}}